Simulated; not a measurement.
{"stack_from_the_bottom_up": "W(110) | about 10 Å of melt-quenched W5Si3 | W(110)", "subject": "The electrical resistance and the adhesion of a thin melt-quenched film between two conductors, as at the floor of a via in a chip's wiring.", "series": ["Conductors on both sides of about 10 Å of melt-quenched W5Si3 (what changes is the conductor)", "Liners between two crystals of W(110) (what changes is the liner, which is one sheet, a film of about 1 nm, or a few such films)"], "method": {"structure": "Plane-wave PAW r²SCAN in our DFT code, at 0 K, with a smooth cutoff centred on 450 eV and no spin–orbit coupling. The slab has 176 atoms and 85 Å², with vacuum beyond it and a dipole correction. Its crystals share one plane lattice, at which each bulk was relaxed along the normal. Each lead's outer planes keep that bulk's spacing, and the upper ones move as one block. The rest was relaxed with 10 k-points in the plane and 0.2 eV of Gaussian smearing, without spin.", "search": "The film's atoms were placed at random and heated to 4250 K between frozen leads, at a chosen density, on the learned potential PET-MAD-XS. It was cooled at once or within up to 7 ps (with every mass set to 40 u), and then briefly warmed to 700 K with the leads and its thickness free. Of 45 such quenches, PET-MAD picked the lowest that kept both leads whole and were nowhere much ordered, or else the least ordered. r²SCAN relaxed 3, which can order one further, and its lowest is given. So they're small samples of a very fast quench, chosen against order, and neither the film's lowest form nor a deposited film.", "resistance": "Landauer transmission at zero bias between two semi-infinite perfect crystals, from plane-wave PAW DFT in our DFT code, in r²SCAN, PBEsol, LAK (the meta-GGA of Lebeda, Aschebrock and Kümmel) and PBEsol+SOC (with spin–orbit coupling), all on one structure. The junction's potential comes from a slab of 296 atoms, with about 15 Å or more of each crystal, k-points that span 38 Å or more, a Gaussian smearing of 0.1 eV and no search for lower electronic states. Each crystal's potential comes from a bulk run of its own. The plane waves fade out smoothly around 330 eV in r²SCAN, 330 eV in PBEsol, 570 eV in LAK and 330 eV in PBEsol+SOC. The conductance per area, G, is averaged over the electrons' energies at 300 K, with the atoms at rest, and is summed over 62 inequivalent k-points in r²SCAN, on a fixed mesh of 12×10. With G₁ and G₂ the perfect crystals' ballistic conductances, the specific resistance is 1/G − (1/G₁ + 1/G₂)/2, a formula that takes the arriving electrons' directions to be randomised. 1 fΩ m² is 10⁻¹⁵ Ω m².", "adhesion": "The stack is parted at the weakest rigid cut that was found, which may run through the film, along one of its faces or just inside a lead. The rigid work of separation leaves each half's atoms as they were. The potentials ranked 80 partings, and r²SCAN their best. The relaxed work is the same cut's, and is lowered by any energy that the quenched film frees by rearranging, so that cut or another may relax to much less. The whole film is also parted rigidly from each lead, which strips off any of its light atoms that have bonded to that lead, and can leave one with no neighbour. Each half keeps the stack's plane lattice, and for the relaxed work was shaken and relaxed by r²SCAN, with no search for reconstructions. The energies are single points with 20 k-points and 0.15 eV of smearing, extrapolated to none, each with a search for lower electronic states, which tries other magnetic orders in r²SCAN only. PBEsol and RPBE use r²SCAN's structures, scaled evenly to their own mean volume of the two leads."}, "checks_and_errors": {"resistance": "This method missed its lab check. On sharp joins of 27 pairs of elemental metals, the main method differed from the resistances measured in cold, mostly sputtered multilayers by a factor of 1.8 on average, with 16 too high, and several off by over threefold. A magnet counted by a quarter of the sum of its two spins' resistances. Without the 4 pairs that mix most in those samples the mean factor was 1.6. Where two pairs' measurements differ by over 75%, it ordered them rightly 83% of the time. Through a layer of h-BN it was many orders of magnitude under the one measurement, whose transferred sheet may not have been in clean contact. We found no usable measurement for a conducting liner, a residue or a compound's join. As a second code, SIESTA with TBtrans repeated 88 of our smaller junctions in PBEsol, on the same structures and by the same formula. Of those, 53 had a liner or residue, and 81 were drawn at random. It gave no result on 2 more. It hadn't finished 2 more. Our DFT code's whole resistance differed from SIESTA's by a median 1.9%, and by at most 17%.", "adhesion": "Works of adhesion missed our lab check, on 12 similar pairs, nearly all with Cu. Clean cells at 0 K differed from the measurements, most of which were made hot, by 99% of their size on average (10 too high).", "our_tests_of_these_stacks": "In 12 stacks without a quenched film, longer leads with refined k-points moved the resistance by under 4%, but by 9% through graphene, and in eight denser k-points moved the work by under 1%. The other samples show how much the arrangement matters. No wider repeat or slower quench was tried.", "limits": "Each sample is one small periodic patch, whose atoms are at rest. Semilocal functionals can make an oxide or a nitride conduct too well."}, "layers_in_r²SCAN": {"lower W": {"crystal": "bcc", "surface_cells": 12, "principal_strains_in_the_plane_percent": [0.0, 0.0], "strain_along_the_normal_percent": 0.0}, "W5Si3": {"atoms": {"W": 35, "Si": 21}, "atoms_per_nm2": 65.7, "range_of_their_heights_A": 8.71}, "upper W": {"crystal": "bcc", "surface_cells": 12, "principal_strains_in_the_plane_percent": [0.0, 0.0], "strain_along_the_normal_percent": 0.0, "least_angle_between_its_closest_rows_and_those_of_the_crystal_below_deg": 0}}, "resistance": {"by_method": {"r²SCAN": {"specific_resistance_fOhm_m2": 3.34, "conductance_per_fOhm_m2": 0.2178, "perfect_crystal's_ballistic_conductance_per_fOhm_m2": 0.801, "percent_of_channels_reflected": 72.8, "change_in_the_resistance_on_every_other_k_point_percent": 0.6}, "PBEsol": {"specific_resistance_fOhm_m2": 3.13, "conductance_per_fOhm_m2": 0.235, "perfect_crystal's_ballistic_conductance_per_fOhm_m2": 0.89, "percent_of_channels_reflected": 73.6, "change_in_the_resistance_on_every_other_k_point_percent": -0.3}, "LAK": {"specific_resistance_fOhm_m2": 3.53, "conductance_per_fOhm_m2": 0.2015, "perfect_crystal's_ballistic_conductance_per_fOhm_m2": 0.7, "percent_of_channels_reflected": 71.2, "change_in_the_resistance_on_every_other_k_point_percent": 0.6}, "PBEsol+SOC": {"specific_resistance_fOhm_m2": 3.45, "conductance_per_fOhm_m2": 0.2087, "perfect_crystal's_ballistic_conductance_per_fOhm_m2": 0.743, "percent_of_channels_reflected": 71.9, "change_in_the_resistance_on_every_other_k_point_percent": -1.5}}, "range_across_methods_as_percent_of_their_mean": 12.0, "what_it_adds_to_a_via_of_10_by_10_nm_in_r²SCAN_ohm": 33.4}, "adhesion": {"the weakest cut": {"rigid_work_of_separation_J_m2": {"r²SCAN": 5.0, "PBEsol": 5.22, "RPBE": 4.35}, "relaxed_work_of_separation_J_m2": {"r²SCAN": 3.88, "PBEsol": 4.19, "RPBE": 3.35}, "where": "The cut leaves 9 W + 3 Si of the film below it and 26 W + 18 Si above.", "work_functions_of_the_relaxed_faces_in_r²SCAN_eV": {"lower half": 4.66, "upper half": 4.5}}, "lower W | W5Si3": {"rigid_work_of_parting_the_whole_film_from_that_lead_J_m2": {"r²SCAN": 6.37, "PBEsol": 6.48, "RPBE": 5.56}}, "W5Si3 | upper W": {"rigid_work_of_parting_the_whole_film_from_that_lead_J_m2": {"r²SCAN": 5.8, "PBEsol": 5.96, "RPBE": 5.06}}}, "other_samples": [{"r²SCAN_energy_over_the_given_form_J_m2": 0.585, "r²SCAN_specific_resistance_fOhm_m2": 3.63, "r²SCAN_rigid_work_of_separation_J_m2": 5.14, "r²SCAN_relaxed_work_of_separation_J_m2": 3.57, "notes": ["The film is disordered, apart from any layering.", "The cut leaves 27 W + 16 Si of the film below it and 8 W + 5 Si above.", "As the halves relaxed, 18 of the film's 56 atoms moved by over 0.5 Å, and the furthest went 1.7 Å."]}, {"r²SCAN_energy_over_the_given_form_J_m2": 0.603, "r²SCAN_specific_resistance_fOhm_m2": 3.7, "r²SCAN_rigid_work_of_separation_J_m2": 4.86, "r²SCAN_relaxed_work_of_separation_J_m2": 4.39, "notes": ["The film is disordered, apart from any layering.", "The cut leaves 35 W + 19 Si of the film below it and 2 Si above.", "As the halves relaxed, 3 of the film's 56 atoms moved by over 0.5 Å, and the furthest went 0.7 Å."]}], "with_copper_for_comparison": {"Cu(111) | about 10 Å of melt-quenched W5Si3 | Cu(111)": {"specific_resistance_fOhm_m2": {"r²SCAN": 2.49, "PBEsol": 2.44, "LAK": 2.54}, "rigid_work_of_separation_J_m2": {"r²SCAN": 2.95, "PBEsol": 3.19, "RPBE": 2.32}, "notes": ["The cut parts the whole film cleanly from the lower lead."]}}, "bonds_and_charges_in_r²SCAN": {"W5Si3": {"its_atoms": {"W": {"atoms": 35, "mean_bader_charge_e": 0.18}, "Si": {"atoms": 21, "mean_bader_charge_e": -0.37}}, "their_neighbours": {"Si-Si": {"shortest_A": 2.34, "within_2.66_A": {"for_each_atom": 0.9, "mean_A": 2.5}}, "Si-W": {"shortest_A": 2.4, "within_3.07_A": {"for_each_atom": 7.4, "mean_A": 2.65}}, "W-Si": {"shortest_A": 2.42, "within_3.07_A": {"for_each_atom": 3.7, "mean_A": 2.64}}, "W-W": {"shortest_A": 2.6, "within_3.48_A": {"for_each_atom": 8.9, "mean_A": 2.97}}}, "the_leads'_atoms_that_it_touches_beyond_that_range": {"W": {"atoms": 24, "mean_bader_charge_e": 0.04}}}, "the leads' deeper relaxed planes": {"lower W": {"W": {"atoms": 24, "mean_bader_charge_e": 0.01}}, "upper W": {"W": {"atoms": 24, "mean_bader_charge_e": 0.02}}}, "net_bader_charge_e_per_nm2": {"lower W": 0.7, "W5Si3": -1.6, "upper W": 1.0}}, "notes": ["At least part of the film has crystallised: in its most ordered slice of 16 heavy atoms, the strongest Bragg peak off the normal has 0.96 of a lattice's amplitude, against 0.70 for random places.", "As the halves relaxed, 4 of the film's 56 atoms moved by over 0.5 Å, and the furthest went 1.4 Å.", "r²SCAN found moments of up to 0.2 μB in the rigid upper half, counting the slab's far faces. The other methods' single points lost them, so those moments may be an artefact of r²SCAN."], "structure": {"about": "The relaxed slab. Its first 24 atoms and its next 24 are perfect crystal, which the lower and the upper lead continue.", "cell_A": [[8.9632, 0.0, 0.0], [-4.4816, 9.507, 0.0], [0.0, 0.0, 44.0]], "atoms_A": [["W", 4.482, 3.169, 8.741], ["W", 6.722, 1.584, 8.741], ["W", 0.0, 0.0, 8.741], ["W", -2.241, 7.922, 8.741], ["W", 0.0, 6.338, 8.741], ["W", 2.241, 4.753, 8.741], ["W", 2.241, 1.584, 8.741], ["W", 4.482, 0.0, 8.741], ["W", 2.241, 7.922, 8.741], ["W", 4.482, 6.338, 8.741], ["W", -2.241, 4.753, 8.741], ["W", 0.0, 3.169, 8.741], ["W", 4.482, 1.584, 6.5], ["W", 6.722, 0.0, 6.5], ["W", 4.482, 7.922, 6.5], ["W", -2.241, 6.338, 6.5], ["W", 0.0, 4.753, 6.5], ["W", 2.241, 3.169, 6.5], ["W", 2.241, 0.0, 6.5], ["W", 0.0, 7.922, 6.5], ["W", 2.241, 6.338, 6.5], ["W", 4.482, 4.753, 6.5], ["W", 6.722, 3.169, 6.5], ["W", 0.0, 1.584, 6.5], ["W", 3.367, 4.91, 34.542], ["W", 1.126, 6.495, 34.542], ["W", -1.115, 8.079, 34.542], ["W", 1.126, 0.157, 34.542], ["W", 7.848, 1.741, 34.542], ["W", 5.608, 3.326, 34.542], ["W", 5.608, 6.495, 34.542], ["W", 3.367, 8.079, 34.542], ["W", 5.608, 0.157, 34.542], ["W", 3.367, 1.741, 34.542], ["W", 1.126, 3.326, 34.542], ["W", -1.115, 4.91, 34.542], ["W", 3.367, 3.326, 36.783], ["W", 1.126, 4.91, 36.783], ["W", -1.115, 6.495, 36.783], ["W", -3.356, 8.079, 36.783], ["W", 7.848, 0.157, 36.783], ["W", 5.608, 1.741, 36.783], ["W", 5.608, 4.91, 36.783], ["W", 3.367, 6.495, 36.783], ["W", 1.126, 8.079, 36.783], ["W", 3.367, 0.157, 36.783], ["W", 1.126, 1.741, 36.783], ["W", -1.115, 3.326, 36.783], ["W", 4.485, 7.877, 15.391], ["W", -2.259, 6.331, 15.519], ["W", -0.03, 4.793, 15.419], ["W", 2.234, 3.147, 15.469], ["W", 4.504, 1.558, 15.447], ["W", 6.746, 0.003, 15.458], ["W", 2.218, 6.342, 15.384], ["W", 4.469, 4.713, 15.428], ["W", 6.724, 3.151, 15.517], ["W", 0.019, 1.613, 15.43], ["W", 2.247, 0.007, 15.552], ["W", -0.031, 7.925, 15.49], ["W", 4.483, 6.326, 13.215], ["W", -2.245, 4.754, 13.226], ["W", -0.004, 3.169, 13.22], ["W", 2.251, 1.572, 13.225], ["W", 4.481, -0.006, 13.233], ["W", 2.227, 7.925, 13.205], ["W", 2.228, 4.743, 13.201], ["W", 4.48, 3.167, 13.228], ["W", 6.727, 1.583, 13.22], ["W", 0.007, -0.004, 13.219], ["W", -2.238, 7.925, 13.243], ["W", -0.022, 6.35, 13.222], ["W", 4.481, 4.748, 10.98], ["W", 6.72, 3.166, 10.99], ["W", 0.001, 1.585, 10.985], ["W", 2.24, -0.002, 10.997], ["W", -0.003, 7.922, 10.98], ["W", 2.239, 6.337, 10.989], ["W", 2.239, 3.16, 10.986], ["W", 4.482, 1.579, 10.985], ["W", 6.723, 0.003, 10.991], ["W", 4.481, 7.923, 10.981], ["W", -2.246, 6.336, 10.996], ["W", -0.005, 4.753, 10.98], ["W", 7.851, 0.147, 27.746], ["W", 5.57, 1.714, 27.778], ["W", 3.369, 3.336, 27.718], ["W", 1.146, 4.922, 27.84], ["W", -1.097, 6.468, 27.844], ["W", -3.354, 7.984, 27.752], ["W", 1.098, 1.813, 27.713], ["W", -1.153, 3.284, 27.96], ["W", 5.709, 4.865, 27.904], ["W", 3.303, 6.531, 27.847], ["W", 1.125, 8.111, 27.762], ["W", 3.357, 0.182, 27.944], ["W", 3.354, 8.088, 30.038], ["W", 5.607, 0.159, 30.062], ["W", 3.352, 1.77, 30.049], ["W", 1.131, 3.32, 30.052], ["W", -1.103, 4.913, 30.105], ["W", 5.597, 6.509, 30.054], ["W", 1.111, 0.159, 30.015], ["W", 7.836, 1.713, 30.068], ["W", 5.583, 3.317, 30.091], ["W", 3.374, 4.907, 30.059], ["W", 1.125, 6.501, 30.074], ["W", -1.112, 8.078, 30.078], ["W", 3.366, 6.497, 32.293], ["W", 1.127, 8.082, 32.292], ["W", 3.357, 0.16, 32.293], ["W", 1.122, 1.739, 32.284], ["W", -1.115, 3.321, 32.302], ["W", 5.607, 4.911, 32.301], ["W", -3.362, 8.082, 32.283], ["W", 7.852, 0.153, 32.295], ["W", 5.599, 1.735, 32.294], ["W", 3.359, 3.328, 32.297], ["W", 1.129, 4.908, 32.298], ["W", -1.122, 6.5, 32.303], ["W", -0.208, 3.629, 21.706], ["Si", 1.277, 3.712, 19.669], ["W", 1.894, 9.034, 20.346], ["Si", 2.126, 0.443, 23.144], ["Si", 0.51, 1.141, 19.395], ["W", 0.519, 6.644, 21.499], ["Si", -0.997, 5.162, 19.92], ["W", 4.626, 5.102, 23.618], ["W", -0.104, 0.399, 21.711], ["W", -0.347, 4.281, 25.698], ["W", 7.142, 1.453, 17.898], ["W", 4.581, 0.089, 17.714], ["Si", 5.311, 3.811, 21.538], ["Si", 2.274, 6.379, 19.625], ["Si", -3.439, 7.668, 23.443], ["W", -2.496, 8.282, 21.041], ["Si", 0.834, 0.092, 25.801], ["Si", -4.292, 9.484, 17.298], ["W", 3.734, 7.655, 25.194], ["Si", -1.785, 3.899, 23.704], ["W", 0.707, 2.379, 23.922], ["Si", 5.63, 6.041, 19.868], ["Si", 8.054, 0.369, 24.13], ["W", 2.235, 7.942, 17.579], ["W", -2.165, 5.859, 22.149], ["W", 4.379, 6.239, 17.584], ["W", 3.735, 6.946, 21.728], ["W", 2.48, 1.798, 17.944], ["Si", -1.088, 8.27, 25.985], ["W", 4.893, 1.804, 19.911], ["Si", -0.401, 8.078, 19.622], ["Si", 4.778, 2.981, 17.523], ["Si", 7.401, 2.125, 20.285], ["W", 0.842, 6.672, 25.582], ["W", -2.265, 7.978, 17.876], ["W", 1.801, 8.486, 23.085], ["W", 5.657, 0.285, 25.423], ["W", 4.256, 8.23, 19.416], ["W", 6.681, 4.782, 17.736], ["W", 2.152, 4.761, 17.535], ["Si", 2.172, 6.085, 23.604], ["W", 3.942, 2.305, 23.235], ["W", 3.783, 4.202, 19.631], ["Si", 4.257, 0.106, 21.732], ["Si", 7.67, 1.925, 25.836], ["W", 2.332, 4.032, 25.158], ["W", -0.857, 7.939, 23.568], ["W", 2.354, 1.8, 20.988], ["Si", -0.088, 3.304, 17.44], ["W", 5.454, 3.209, 25.494], ["W", -2.241, 6.117, 25.221], ["W", 2.465, 4.293, 21.967], ["W", 0.001, 6.331, 17.701], ["Si", 4.317, 5.368, 26.004], ["W", 6.393, 1.65, 22.584], ["W", 3.092, 1.327, 25.515]]}, "run_times": ["r²SCAN relaxation of a bulk crystal, in our DFT code (1 atoms): 5 s on 8 vCPUs (AMD EPYC).", "r²SCAN relaxation of the bulk crystals on their common plane lattice, in our DFT code (1 atoms): 10 s on 16 vCPUs (AMD EPYC).", "melting and quenching of the film with the learned potentials PET-MAD-XS and PET-MAD (176 atoms): 1,283 s on 16 vCPUs (AMD EPYC).", "r²SCAN relaxation of the stack, in our DFT code, which ended unfinished (176 atoms): 194 s on one H200.", "r²SCAN relaxation of the stack, in our DFT code, 3 runs (176 atoms): 47 to 49 s each on one H200.", "r²SCAN single point, in our DFT code, 24 runs (60 to 176 atoms): 32 to 113 s each on one H200.", "search for the weakest rigid cut with the learned potentials PET-MAD-XS and PET-MAD, 3 runs (176 atoms): 73 to 107 s each on 16 vCPUs (AMD EPYC, Intel Xeon).", "r²SCAN relaxation of one of the parted halves, in our DFT code, 7 runs (62 to 114 atoms): 11 to 35 s each on one H200.", "PBEsol relaxation of a bulk crystal, in our DFT code (1 atoms): 4 s on 8 vCPUs (AMD EPYC).", "PBEsol single point, in our DFT code, 9 runs (60 to 176 atoms): 20 to 48 s each on one H200.", "RPBE relaxation of a bulk crystal, in our DFT code (1 atoms): 5 s on 8 vCPUs (AMD EPYC).", "RPBE single point, in our DFT code, 9 runs (60 to 176 atoms): 17 to 45 s each on one H200.", "r²SCAN transmission in our DFT code, 3 runs (296 atoms): 161 to 173 s each on one H200.", "PBEsol transmission in our DFT code (296 atoms): 145 s on one H200.", "LAK transmission in our DFT code (296 atoms): 187 s on one H200.", "PBEsol+SOC transmission in our DFT code (296 atoms): 842 s on one H200."]}